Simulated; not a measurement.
{"material": "amorphous Al₇₀B₃₀ oxide", "family": "silicate glasses and oxynitrides", "design": {"base": "Al", "second": "B", "second_percent": 30, "third": null, "third_percent": 0, "fourth": null, "fourth_percent": 0, "nitrogen": 0}, "nominal_atomic_percent": {"Al": 28.0, "B": 12.0, "O": 60.0}, "method": "One cell of this glass, which learned potentials quenched from the melt and DFT then relaxed. One cell's values scatter about the glass's. Springs kept the hot anions from pairing. So fast a quench leaves more disorder than a real glass has, and the composition may really crystallise or unmix. VASP then calculated the cells in r²SCAN+rVV10 at one k-point, without spin. A cell counts as relaxed if no force is over 0.15 eV/Å. A learned potential proposes how the ions follow a strain or a field, and directions in which it slides are pinned. That can leave one cell's modulus a fifth too high. The moduli are Voigt's averages, an upper bound. Neighbours are counted within 1.32 times the cation's usual distance to its three nearest anions, and their means are over the cations. The mean bond length averages each kind of bond's median. The formation energy is from the elements' crystals and molecules, whose runs had their own cutoff and k-meshes, with no correction. The electrons' responses are plain r²SCAN's. The spectrum is of independent electrons on a finer mesh, with the empty bands raised by HSE06's shift. Tauc's line is fitted where α is 30,000 to 200,000 per cm, and no gap is given where it ends well below the cells' lowest transitions. The index is at 633 nm, from ε∞ in a finite field, with that spectrum's dispersion.", "check_against_measurements": {"summary": "Against measurements on dense films and bulk glasses of oxides and oxynitrides, this method's mean error, and its root-mean-square error in a change, were: density 1% low and 5% (45 cases); Young's modulus 18% low and 21% (29 cases); index 1% high and 3% (34 cases); dielectric constant κ 3% low and 37% (76 cases); Tauc gap 13% low and 23% (31 cases, and 1 with no value). Over amorphous materials of all sorts, they were 1% high and 2% for 50 bond lengths, and 1% high and 13% for 53 coordination numbers. No formation energy or thermal conductivity was compared.", "properties": {"density": {"bar": "met", "least_change_taken_as_resolved": "12%"}, "Young's modulus": {"bar": "missed, with an error in a change of 21% (23% among films), against a bar of 11% and 64% for predicting no change", "least_change_taken_as_resolved": "26%"}, "refractive index": {"bar": "missed, with an error in a change of 4.1% among films, against a bar of 3.5% and 19% for predicting no change", "least_change_taken_as_resolved": "7%"}, "dielectric constant κ": {"bar": "missed, with an error in a change of 37% (45% among films), against a bar of 15% and 90% for predicting no change", "least_change_taken_as_resolved": "57%"}, "Tauc gap": {"bar": "missed, with an error in a change of 23%, against a bar of 9% and 39% for predicting no change", "least_change_taken_as_resolved": "26%"}, "mean bond length": {"bar": "missed, with an error in a change of 2.7% among films, against a bar of 2% and 22% for predicting no change", "least_change_taken_as_resolved": "4%"}, "mean coordination number": {"bar": "missed, with an error in a change of 13% (15% among films), against a bar of 10% and 69% for predicting no change", "least_change_taken_as_resolved": "17%"}}}, "atoms_in_the_cell": {"Al": 28, "B": 12, "O": 60}, "density_g_per_cm3": 3.001, "youngs_modulus_gpa": 161.527, "mean_coordination": 4.3, "mean_bond_length_angstrom": 1.723, "formation_energy_ev_per_atom": -3.018, "bulk_modulus_gpa": 126.385, "shear_modulus_gpa": 62.754, "failures": [], "structure_from_the_learned_potential": {"cubic_cell_side_angstrom": 10.076, "positions_angstrom": {"Al": [[6.435, 1.398, 1.211], [7.297, 4.545, 2.684], [2.383, 0.707, 7.43], [2.021, 3.301, 1.08], [4.428, 3.001, 9.325], [0.576, 7.041, 9.872], [8.372, 1.398, 6.463], [1.368, 4.469, 3.607], [2.677, 6.549, 1.839], [4.54, 4.785, 3.567], [3.298, 3.074, 5.656], [5.055, 4.853, 6.735], [4.394, 8.087, 6.588], [2.807, 8.654, 4.459], [1.159, 7.45, 7.196], [8.39, 8.892, 1.023], [2.125, 4.571, 8.205], [8.959, 3.852, 0.643], [9.914, 9.92, 8.379], [2.489, 9.364, 0.24], [0.604, 8.787, 2.723], [5.977, 7.163, 8.595], [8.058, 0.578, 3.888], [5.815, 6.914, 1.71], [6.181, 2.368, 4.325], [9.504, 1.239, 1.074], [7.146, 4.482, 8.58], [5.339, 9.544, 3.571]], "B": [[4.699, 0.647, 7.914], [9.693, 2.974, 8.149], [6.836, 9.695, 7.638], [7.87, 7.928, 4.37], [7.748, 4.234, 5.895], [5.277, 8.999, 0.744], [9.307, 3.142, 3.36], [0.475, 10.002, 5.443], [6.603, 6.007, 4.576], [8.004, 6.115, 0.292], [2.729, 0.8, 2.446], [9.931, 6.755, 4.841]], "O": [[4.304, 5.913, 2.165], [3.89, 1.7, 8.232], [3.283, 4.348, 6.905], [6.053, 0.719, 7.982], [2.276, 7.549, 0.428], [9.948, 7.105, 6.114], [2.13, 7.652, 3.113], [2.406, 1.677, 5.995], [6.645, 6.156, 3.098], [0.756, 3.589, 7.931], [3.499, 0.14, 3.392], [5.183, 8.501, 2.164], [8.218, 2.375, 3.633], [2.812, 2.089, 2.072], [9.19, 7.672, 3.967], [6.19, 8.507, 7.499], [8.015, 2.206, 1.038], [7.554, 4.776, 4.638], [9.032, 4.214, 2.486], [3.931, 9.692, 7.391], [9.41, 5.725, 0.202], [9.126, 0.031, 2.435], [4.796, 6.542, 7.451], [8.15, 9.86, 7.412], [10.015, 8.04, 1.257], [2.869, 3.802, 9.683], [6.625, 9.72, 0.701], [6.985, 4.847, 6.844], [7.597, 7.263, 1.053], [0.891, 9.796, 6.74], [1.154, 9.461, 4.392], [9.148, 0.01, 9.977], [1.724, 10.065, 1.782], [1.555, 6.183, 8.426], [2.617, 7.82, 6.154], [8.489, 3.171, 6.189], [0.376, 2.725, 0.742], [7.233, 9.025, 3.868], [3.005, 4.126, 4.196], [5.07, 3.078, 5.552], [4.186, 9.753, 0.317], [6.971, 1.132, 5.35], [1.677, 0.214, 9.022], [5.258, 5.639, 4.987], [5.436, 4.128, 8.468], [0.498, 2.95, 3.73], [9.55, 1.636, 7.858], [5.278, 2.406, 0.55], [0.18, 8.164, 8.555], [1.829, 4.914, 1.917], [4.593, 8.616, 4.892], [5.321, 7.625, 0.066], [6.14, 1.015, 3.014], [0.492, 5.726, 4.313], [7.395, 6.205, 8.994], [5.814, 3.642, 3.077], [9.377, 0.551, 5.189], [8.627, 3.585, 8.9], [7.194, 7.107, 5.209], [7.311, 4.863, 0.822]]}}, "structure_relaxed_by_dft": {"cubic_cell_side_angstrom": 10.069, "positions_angstrom": {"Al": [[6.438, 1.397, 1.212], [7.282, 4.532, 2.666], [2.375, 0.7, 7.431], [2.022, 3.302, 1.074], [4.422, 3.0, 9.328], [0.579, 7.036, 9.87], [8.382, 1.405, 6.458], [1.366, 4.465, 3.602], [2.674, 6.544, 1.841], [4.527, 4.775, 3.561], [3.282, 3.07, 5.654], [5.051, 4.851, 6.725], [4.385, 8.083, 6.583], [2.805, 8.641, 4.458], [1.157, 7.455, 7.201], [8.385, 8.886, 1.016], [2.127, 4.582, 8.199], [8.953, 3.845, 0.634], [9.907, 9.914, 8.374], [2.483, 9.357, 0.246], [0.599, 8.777, 2.727], [5.978, 7.162, 8.579], [8.054, 0.584, 3.89], [5.809, 6.905, 1.703], [6.167, 2.366, 4.324], [9.505, 1.236, 1.071], [7.133, 4.482, 8.585], [5.334, 9.539, 3.572]], "B": [[4.691, 0.646, 7.924], [9.685, 2.984, 8.132], [6.837, 9.7, 7.635], [7.875, 7.929, 4.374], [7.758, 4.23, 5.894], [5.277, 8.993, 0.741], [9.293, 3.142, 3.358], [0.483, 10.001, 5.437], [6.606, 5.996, 4.567], [8.007, 6.114, 0.283], [2.729, 0.802, 2.447], [9.931, 6.745, 4.845]], "O": [[4.301, 5.905, 2.16], [3.878, 1.701, 8.236], [3.281, 4.348, 6.896], [6.049, 0.726, 7.99], [2.277, 7.549, 0.437], [9.946, 7.077, 6.125], [2.129, 7.642, 3.115], [2.385, 1.676, 5.999], [6.651, 6.149, 3.086], [0.739, 3.634, 7.925], [3.505, 0.137, 3.388], [5.192, 8.495, 2.166], [8.199, 2.382, 3.641], [2.806, 2.092, 2.068], [9.205, 7.688, 3.976], [6.19, 8.51, 7.492], [8.015, 2.203, 1.045], [7.547, 4.757, 4.631], [9.018, 4.211, 2.472], [3.922, 9.682, 7.392], [9.415, 5.711, 0.198], [9.117, 0.038, 2.436], [4.798, 6.541, 7.436], [8.153, 9.865, 7.411], [10.003, 8.031, 1.26], [2.865, 3.803, 9.672], [6.631, 9.717, 0.697], [6.974, 4.828, 6.841], [7.596, 7.26, 1.048], [0.889, 9.775, 6.739], [1.162, 9.461, 4.385], [9.142, 0.013, 9.968], [1.719, 10.055, 1.781], [1.575, 6.198, 8.431], [2.611, 7.81, 6.145], [8.514, 3.175, 6.197], [0.379, 2.722, 0.733], [7.228, 9.028, 3.881], [2.997, 4.125, 4.195], [5.053, 3.069, 5.542], [4.18, 9.741, 0.315], [6.969, 1.142, 5.358], [1.676, 0.21, 9.021], [5.252, 5.629, 4.975], [5.424, 4.13, 8.469], [0.494, 2.947, 3.718], [9.574, 1.639, 7.845], [5.268, 2.391, 0.555], [0.17, 8.158, 8.556], [1.828, 4.91, 1.911], [4.591, 8.614, 4.892], [5.323, 7.615, 0.06], [6.143, 1.013, 3.013], [0.477, 5.708, 4.304], [7.401, 6.209, 8.975], [5.802, 3.635, 3.071], [9.375, 0.556, 5.182], [8.602, 3.566, 8.891], [7.206, 7.09, 5.205], [7.298, 4.85, 0.798]]}}, "run_times": ["melt and quench on the learned potential PET-MAD-S 1.6 (with VASP's single points, to correct its pressure), 6 runs (100 atoms): 6,063 to 6,949 s each on 4 vCPUs (AMD EPYC).", "r²SCAN+rVV10 relaxation in VASP, 6 runs (100 atoms): 169 to 636 s each on 16 vCPUs (AMD EPYC, Intel Xeon).", "r²SCAN response to a field in VASP, 4 runs (100 atoms): 489 to 1,079 s each on 16 vCPUs (AMD EPYC, Intel Xeon).", "r²SCAN+rVV10 force constants in VASP, 4 runs (100 atoms): 440 to 625 s each on 16 vCPUs (AMD EPYC, Intel Xeon).", "r²SCAN+rVV10 elastic constants in VASP, 6 runs (100 atoms): 573 to 1,056 s each on 16 vCPUs (AMD EPYC, Intel Xeon).", "HSE06 levels in VASP, 4 runs (100 atoms): 70 to 123 s each on 16 vCPUs (AMD EPYC, Intel Xeon).", "r²SCAN optical spectrum in VASP, 4 runs (100 atoms): 321 to 545 s each on 16 vCPUs (AMD EPYC)."]}